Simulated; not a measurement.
{"material": "amorphous SiO₂/largely crystalline HfO₂ with an oxide layer of 50% Ge and 50% Pm", "family": "dipole layers between amorphous silica and largely crystalline hafnia", "design": {"dopant": "Pm", "codopant": "Ge", "share": 50}, "added_cations_1e14_per_cm2": {"Ge": 3.63, "Pm": 3.63}, "method": "Learned potentials made this structure. NEP89 quenched the two films, and PET-MAD relaxed them, and then, with every mass set to 25 u, melted the middle of the stack at 5000 K, held it at 3200 K for 4.5 ps, cooled it to 1400 K in 9 ps and then to 100 K, and relaxed it. r²SCAN in our DFT code at 500 eV (PAW, Γ point, dipole correction) then relaxed it for up to 12 steps, towards 0.12 eV/Å. Atoms tagged 0 stayed where the potentials put them, and those tagged 2 moved as one body. The undoped stacks' and crystalline oxides' values were calculated beforehand in our DFT code, with the same PAW files. A threshold shift is the vacuum step of a blank, which is the same stack with a layer of HfO₂, less this stack's. The learned potential is poor for open 4f shells, so it melted La in place of Pm, and only the DFT relaxation tells the two apart. There Pm is trivalent, with its 4f electrons held in the core, so their levels are left out of the gap.", "check_against_measurements": "This method missed its check: for six elements, differences between mean shifts were 0.32 V off, where 0.25 was allowed and predicting no change gives 0.44. That supports a large change's direction, and not its size. The other quantities are unchecked. No measured shift was compared for Ge. No measured shift was compared for Pm.", "limits": "There is no silicon channel, gate metal or fixed charge, and the layer was put at the interface by hand. The potentials have no explicit long-range electrostatics. PET-MAD's energies favour large dipoles more than r²SCAN's do, so it probably exaggerates differences between layers. The slab's free faces can set its gap. The melt's height is fixed by an assumed volume for each oxide, which the added thickness mostly repeats.", "note": "This is one small glass. Its step scatters from glass to glass by 0.6 to 1.2 V, depending on the layer, so only the mean of many is a prediction. A state's shares are as our DFT code divides it among the atoms, and another division would give other shares.", "caution": "Some of these results are doubtful; see the notes after them.", "zero_of_the_shifts": "The blank only adds HfO₂ to HfO₂, which should shift nothing, yet its vacuum step lies 0.26 ± 0.05 V from that of the stack with no layer, for an unknown cause. So the zero of these shifts is unsure by about that much, and those from the blank were mostly more negative than the measured ones. This layer's mean shift is negative from the blank and positive from the stack with no layer, so the calculation doesn't show which way it moves a threshold.", "threshold_shift_of_all_cells_V": {"mean": -0.233, "standard_error": 0.072, "cells": 126, "mean_from_the_stack_with_no_layer": 0.036}, "r2SCAN": {"vacuum_step_hafnia_less_silica_eV": -0.484, "slab_gap_eV": 3.976, "highest_filled_state_shares": {"O": 0.96, "Si": 0.01, "Hf": 0.01, "Pm": 0.02, "Ge": 0.0}, "lowest_empty_state_shares": {"O": 0.48, "Si": 0.04, "Hf": 0.43, "Pm": 0.02, "Ge": 0.03}, "threshold_shift_V": -0.782, "largest_force_left_eV_per_angstrom": 0.112, "dopants": {"Ge": {"effective_coordination_number": 4.41, "oxygen_bond_angstrom": 1.788, "share_of_its_oxygens_on_Si": 0.28, "share_of_its_oxygens_on_Hf": 0.67}, "Pm": {"effective_coordination_number": 4.93, "oxygen_bond_angstrom": 2.331, "share_of_its_oxygens_on_Si": 0.5, "share_of_its_oxygens_on_Hf": 0.44}}, "Si_O_Si_bridges": 42, "oxygens_on_one_Si": 12, "O_O_bonds": 0}, "structure_from_the_learned_potentials": {"cell_angstrom": [10.5, 10.5, 29.0], "elements": "O O Si O O O O O O Si Si O Si Si Si O O O Si O O O Si O O O Si Si O O Si O O O Si O Si O O Si O O O O O Si O Si O Si Si O O Si Si Si O O O O O Si O O O O Si Si O O O O Hf O O Hf Hf O O Hf O O O Hf O O O O O O O O O Hf O O O Hf Hf O O Hf O Hf O O Hf O Hf O Hf O O O Hf O Hf Hf O O O O O Hf Hf O Hf Hf Hf Hf O O O O O O Hf O O O O Hf O O Pm O Ge O Pm O O O O O Pm O O Ge O O O O O Ge Pm Ge", "tags": "0111101110000010111110111110000101101110001000100110001101101110110101012112212111112221121122221122211112222121211112222211211211111122112222221111111111111111111111", "positions_angstrom": [[4.499, 5.243, 7.916], [1.899, 2.815, 9.716], [1.487, 5.17, 16.712], [6.125, 2.038, 16.199], [4.635, 9.251, 11.729], [5.368, 9.921, 7.746], [3.277, 6.347, 13.263], [8.876, 0.688, 9.829], [8.951, 7.783, 13.093], [0.792, 3.009, 8.566], [7.914, 2.068, 6.292], [8.447, 5.785, 8.425], [2.76, 0.124, 5.552], [0.438, 2.083, 5.782], [7.836, 7.128, 9.169], [2.792, 8.955, 5.138], [2.318, 7.927, 11.474], [8.204, 8.726, 8.914], [10.347, 7.362, 13.771], [8.174, 6.854, 10.723], [7.71, 9.337, 11.387], [0.823, 3.657, 5.397], [3.642, 8.501, 10.692], [7.046, 2.869, 9.786], [6.39, 0.35, 9.676], [8.548, 2.342, 11.788], [2.663, 3.495, 10.978], [3.788, 9.513, 7.939], [1.086, 4.467, 7.848], [6.609, 2.054, 5.287], [2.963, 7.455, 5.969], [6.279, 7.109, 8.711], [4.731, 3.863, 5.662], [3.414, 2.176, 18.079], [5.09, 6.138, 9.184], [4.02, 1.155, 5.133], [2.193, 6.38, 12.086], [4.5, 7.051, 18.012], [6.254, 0.897, 12.525], [8.201, 5.135, 6.968], [9.337, 1.757, 5.539], [6.716, 5.608, 6.399], [4.244, 3.089, 10.659], [8.079, 3.522, 6.996], [2.84, 0.066, 7.171], [6.01, 0.874, 8.161], [2.417, 5.122, 11.038], [5.057, 2.26, 5.819], [9.622, 5.495, 6.198], [8.601, 2.259, 10.136], [5.809, 3.557, 10.646], [3.342, 8.028, 7.446], [1.396, 0.926, 5.091], [5.08, 5.308, 6.387], [7.774, 7.82, 11.995], [4.879, 0.021, 12.766], [7.493, 1.018, 7.482], [6.273, 3.455, 12.219], [1.276, 0.931, 14.428], [1.676, 6.366, 5.986], [4.135, 7.102, 10.028], [7.206, 2.178, 12.765], [9.824, 3.034, 9.4], [4.261, 6.503, 5.588], [3.361, 9.555, 9.503], [0.597, 8.717, 14.218], [0.707, 5.04, 6.335], [7.789, 9.982, 9.914], [0.707, 1.94, 7.364], [10.098, 6.357, 15.008], [5.08, 1.998, 7.432], [5.735, 5.117, 10.28], [9.152, 4.684, 22.37], [5.64, 10.175, 20.311], [7.255, 10.176, 18.356], [3.901, 2.098, 23.475], [7.401, 2.098, 23.477], [9.147, 0.958, 15.773], [5.65, 6.047, 23.85], [1.971, 9.106, 18.44], [1.995, 10.206, 20.159], [5.617, 7.529, 20.18], [7.303, 7.692, 18.17], [9.024, 8.989, 18.494], [0.397, 8.821, 22.094], [9.154, 3.242, 23.899], [3.9, 8.82, 22.091], [3.96, 9.892, 18.378], [8.895, 3.697, 16.276], [3.905, 6.098, 21.891], [7.971, 2.175, 17.972], [9.247, 8.776, 16.454], [7.395, 8.819, 22.092], [9.145, 9.933, 22.377], [7.399, 6.1, 21.891], [9.146, 0.798, 23.849], [9.122, 2.32, 20.058], [0.357, 6.461, 19.736], [5.648, 9.937, 22.38], [7.405, 3.57, 22.083], [2.15, 3.24, 23.893], [0.306, 1.158, 19.817], [7.724, 5.141, 18.148], [9.193, 3.738, 18.447], [9.282, 4.978, 20.175], [0.401, 6.101, 21.89], [5.653, 4.686, 22.368], [5.65, 0.802, 23.856], [0.398, 7.344, 23.48], [9.195, 10.244, 20.194], [3.899, 7.344, 23.48], [5.616, 4.995, 20.203], [9.145, 8.488, 23.904], [2.242, 2.168, 20.264], [0.114, 10.117, 15.792], [9.056, 7.478, 19.978], [7.362, 6.254, 19.763], [0.399, 2.097, 23.474], [2.149, 6.045, 23.846], [3.903, 3.569, 22.081], [2.149, 0.798, 23.847], [0.397, 0.85, 21.89], [4.777, 9.994, 14.258], [7.36, 1.196, 19.724], [7.396, 7.344, 23.481], [0.303, 5.392, 17.867], [4.433, 2.895, 16.461], [2.149, 9.932, 22.375], [5.694, 8.896, 18.728], [4.02, 6.217, 19.859], [0.666, 6.373, 12.695], [7.688, 5.295, 14.29], [5.613, 2.116, 19.672], [0.322, 7.951, 18.396], [3.907, 0.85, 21.892], [2.149, 8.487, 23.902], [3.991, 0.999, 19.773], [5.014, 4.791, 16.155], [7.396, 0.85, 21.893], [0.401, 3.57, 22.079], [5.646, 8.491, 23.909], [2.153, 4.684, 22.368], [9.149, 6.047, 23.848], [5.652, 3.244, 23.894], [8.068, 6.466, 16.157], [2.41, 6.485, 16.218], [4.186, 6.304, 16.473], [2.239, 4.838, 20.118], [5.584, 5.55, 13.545], [7.776, 2.483, 14.206], [0.252, 10.481, 18.075], [3.526, 0.902, 12.486], [2.013, 3.02, 12.412], [1.109, 4.18, 15.547], [9.802, 4.08, 14.157], [3.591, 2.62, 14.746], [2.321, 7.41, 19.696], [2.524, 1.798, 13.628], [1.978, 9.402, 16.439], [4.994, 7.297, 15.318], [2.768, 4.508, 17.62], [6.402, 7.345, 12.613], [0.599, 2.826, 18.479], [7.909, 2.152, 16.12], [3.071, 8.578, 14.508], [2.225, 3.376, 18.958]]}, "structure_after_r2SCAN": {"cell_angstrom": [10.5, 10.5, 29.0], "elements": "O O Si O O O O O O Si Si O Si Si Si O O O Si O O O Si O O O Si Si O O Si O O O Si O Si O O Si O O O O O Si O Si O Si Si O O Si Si Si O O O O O Si O O O O Si Si O O O O Hf O O Hf Hf O O Hf O O O Hf O O O O O O O O O Hf O O O Hf Hf O O Hf O Hf O O Hf O Hf O Hf O O O Hf O Hf Hf O O O O O Hf Hf O Hf Hf Hf Hf O O O O O O Hf O O O O Hf O O Pm O Ge O Pm O O O O O Pm O O Ge O O O O O Ge Pm Ge", "tags": "0111101110000010111110111110000101101110001000100110001101101110110101012112212111112221121122221122211112222121211112222211211211111122112222221111111111111111111111", "positions_angstrom": [[4.499, 5.243, 7.916], [1.937, 2.76, 9.67], [1.844, 4.787, 16.513], [6.49, 1.814, 16.088], [4.867, 9.16, 11.61], [5.368, 9.921, 7.746], [3.574, 6.174, 13.162], [8.919, 0.701, 9.74], [9.285, 7.733, 12.971], [0.792, 3.009, 8.566], [7.914, 2.068, 6.292], [8.447, 5.785, 8.425], [2.76, 0.124, 5.552], [0.438, 2.083, 5.782], [7.863, 7.13, 9.17], [2.792, 8.955, 5.138], [2.505, 7.862, 11.559], [8.202, 8.723, 8.874], [10.62, 7.164, 13.67], [8.26, 6.856, 10.702], [7.929, 9.355, 11.368], [0.823, 3.657, 5.397], [3.746, 8.471, 10.677], [7.086, 2.859, 9.775], [6.432, 0.336, 9.668], [8.654, 2.349, 11.724], [2.757, 3.374, 10.937], [3.788, 9.513, 7.939], [1.086, 4.467, 7.848], [6.609, 2.054, 5.287], [2.963, 7.455, 5.969], [6.303, 7.07, 8.74], [4.731, 3.863, 5.662], [3.967, 1.85, 17.989], [5.123, 6.084, 9.199], [4.02, 1.155, 5.133], [2.44, 6.245, 12.036], [4.954, 6.634, 17.888], [6.394, 0.843, 12.492], [8.201, 5.135, 6.968], [9.337, 1.757, 5.539], [6.716, 5.608, 6.399], [4.336, 2.964, 10.626], [8.079, 3.522, 6.996], [2.84, 0.066, 7.171], [6.01, 0.874, 8.161], [2.598, 5.005, 10.964], [5.057, 2.26, 5.819], [9.622, 5.495, 6.198], [8.642, 2.258, 10.09], [5.865, 3.504, 10.681], [3.342, 8.028, 7.446], [1.396, 0.926, 5.091], [5.08, 5.308, 6.387], [8.007, 7.843, 11.998], [5.029, -0.075, 12.674], [7.493, 1.018, 7.482], [6.369, 3.405, 12.254], [1.54, 0.676, 14.365], [1.676, 6.366, 5.986], [4.146, 7.066, 9.973], [7.354, 2.113, 12.741], [9.843, 3.071, 9.372], [4.261, 6.503, 5.588], [3.379, 9.531, 9.51], [0.974, 8.438, 14.155], [0.707, 5.04, 6.335], [7.85, 9.983, 9.887], [0.707, 1.94, 7.364], [10.366, 6.102, 14.853], [5.08, 1.998, 7.432], [5.747, 5.072, 10.321], [9.647, 4.262, 22.253], [6.12, 9.765, 20.192], [7.734, 9.789, 18.255], [4.395, 1.675, 23.359], [7.895, 1.676, 23.361], [9.429, 0.588, 15.657], [6.144, 5.624, 23.734], [2.437, 8.713, 18.321], [2.456, 9.79, 20.038], [6.094, 7.142, 20.051], [7.768, 7.299, 18.063], [9.493, 8.595, 18.409], [0.891, 8.399, 21.977], [9.648, 2.82, 23.783], [4.395, 8.398, 21.974], [4.428, 9.506, 18.261], [9.303, 3.38, 16.152], [4.399, 5.676, 21.775], [8.388, 1.828, 17.862], [9.679, 8.398, 16.377], [7.889, 8.397, 21.976], [9.64, 9.511, 22.26], [7.893, 5.678, 21.775], [9.64, 0.376, 23.733], [9.605, 1.921, 19.937], [0.832, 6.058, 19.613], [6.143, 9.514, 22.263], [7.899, 3.148, 21.967], [2.644, 2.817, 23.777], [0.792, 0.768, 19.711], [8.198, 4.76, 18.059], [9.667, 3.343, 18.332], [9.791, 4.564, 20.06], [0.895, 5.678, 21.774], [6.148, 4.264, 22.252], [6.144, 0.379, 23.74], [0.892, 6.921, 23.363], [9.684, 9.844, 20.096], [4.393, 6.922, 23.363], [6.102, 4.603, 20.088], [9.639, 8.066, 23.788], [2.716, 1.761, 20.13], [0.475, 9.828, 15.73], [9.534, 7.069, 19.872], [7.827, 5.866, 19.66], [0.893, 1.675, 23.357], [2.643, 5.622, 23.73], [4.397, 3.146, 21.965], [2.643, 0.376, 23.73], [0.891, 0.427, 21.774], [4.875, 9.892, 14.154], [7.844, 0.806, 19.619], [7.89, 6.922, 23.364], [0.707, 5.0, 17.715], [4.772, 2.636, 16.274], [2.643, 9.509, 22.258], [6.166, 8.52, 18.597], [4.514, 5.835, 19.756], [0.902, 6.171, 12.588], [7.963, 5.126, 14.259], [6.102, 1.724, 19.657], [0.796, 7.558, 18.291], [4.401, 0.427, 21.776], [2.643, 8.065, 23.786], [4.485, 0.615, 19.664], [5.327, 4.54, 15.868], [7.89, 0.428, 21.777], [0.895, 3.147, 21.963], [6.14, 8.069, 23.792], [2.647, 4.261, 22.252], [9.644, 5.624, 23.732], [6.146, 2.822, 23.778], [8.555, 6.097, 16.178], [2.728, 6.165, 16.138], [4.5, 6.014, 16.332], [2.754, 4.422, 19.928], [5.934, 5.556, 13.513], [8.094, 2.3, 14.126], [0.687, 10.11, 17.962], [3.68, 0.777, 12.308], [2.116, 2.861, 12.361], [1.391, 3.927, 15.275], [10.002, 3.903, 14.036], [3.866, 2.34, 14.611], [2.801, 7.001, 19.58], [2.712, 1.603, 13.528], [2.388, 9.085, 16.331], [5.225, 7.114, 15.218], [3.121, 4.029, 17.328], [6.671, 7.414, 12.708], [1.071, 2.416, 18.337], [8.274, 1.856, 16.015], [3.368, 8.316, 14.426], [2.705, 2.964, 18.798]]}, "notes_on_the_results": {"known_limit": "Where our DFT code holds a lanthanide's 4f shell in the core, it uses pslibrary's PAW files with an added f projector. That projector was set by agreement with VASP, so a repeat in VASP isn't wholly independent. "}, "run_times": ["melt and quench of 2 cells with the learned potential PET-MAD, 64 runs (166 atoms): 2,229 to 7,440 s each on 4 vCPUs (AMD EPYC, Intel Xeon).", "r²SCAN relaxation in our DFT code, 127 runs (166 atoms): 146 to 2,264 s each on 16 vCPUs (AMD EPYC, Intel Xeon).", "HSE06 single point in our DFT code, 4 runs (166 atoms): 524 to 1,050 s each on 16 vCPUs (AMD EPYC, Intel Xeon)."]}